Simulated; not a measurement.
{"material": "amorphous Mg₀.₆P₀.₄O₁.₆ on Si", "family": "amorphous insulators on silicon, germanium and other cubic channels", "design": {"channel": "Si", "host": "Mg", "guest": "P", "share": 0.4, "nitrogen": 0}, "what": "one periodic stack of amorphous Mg₀.₆P₀.₄O₁.₆ and Si(001), with two interfaces", "formula": "Mg30O96P20Si88", "method": "A stack is periodic, with two abrupt interfaces on Si(001), and has no native oxide, interlayer, hydrogen or fixed charge. The insulator has just enough extra anions to take the electrons of the faces' cut bonds. The insulator was melted and quenched between the faces by the learned potential PET-MAD, with every mass set to 25 u, under restraints that keep the channel whole, its back bonds free of anions, the anions apart and the film unpolarised. Then r²SCAN relaxed it for up to about eight steps at one k-point, with the channel's inner planes held, and lined up the two sides by the potentials at their atoms. The insulator's edges are medians over 6 cells of the glass alone, which PET-MAD quenched and r²SCAN relaxed. They are from PBE0 with 1/ε∞ of exact exchange, in one snapshot of PET-MAD's zero-point and 300 K vibrations. The channel's edges are HSE06's at r²SCAN's lattice, with the valence edge raised as spin–orbit coupling raises r²SCAN's. The code is our DFT code, but for the channel's lattice and spin–orbit shift and the glass's ε∞, which are VASP's.", "check_against_measurements": {"summary": "This method failed its check, against internal photoemission from one group on 12 channels and photoemission from seven groups on silicon. Between channels, a change in the insulator's conduction edge over the channel's valence edge was 0.68 eV off (root mean square), where 0.5 was allowed and predicting no change gives 0.70. A change of insulator was 0.69 eV off for electrons, against 0.64, and 0.87 for holes, against 0.92. Without silica, both were about twice as far off as predicting no change. Against internal photoemission, the conduction edges of insulators other than silica lay 0.5 eV too low on silicon, on average, and 0.5 eV too high on germanium. Barriers for holes were 0.7 eV too high on average, and Al₂O₃'s and HfO₂'s on silicon 0.9 to 2.3 eV too high. Nine of the alloy channels weren't compared, SiGe among them. The channel's gap, which the barrier for electrons subtracts, is unchecked, as are the density, the permittivity and the bonds.", "properties": {}}, "caveats": ["The potential feels no long-range field, and it sets where the ions near the interface end up, and so the interface's dipole. Melting eight pairs again in r²SCAN moved their mean barriers by up to 0.7 eV, and the standard errors leave that out.", "A stack has a gap if r²SCAN gives it over 0.3 eV at its one k-point. The others are averaged in, and the mean is unsound if they are the majority.", "By our own rule, a cell is partly crystallised if its cations' strongest Bragg peak is over half a perfect crystal's. Glassy ones have 0.15 to 0.4 of it, and some lie between.", "The hybrid's gaps of these glasses can miss those of real films by about 2 eV either way. Silica's is 9.9 eV against a measured 8.9 (Afanas'ev and Stesmans, 2000)."], "against_photoemission": "This very pair wasn't compared. In the check's MgO on Si, the insulator's conduction edge over the channel's valence edge is 0.80 eV below one group's measured value, and the barrier for holes is 0.31 eV above what follows from that group's gap of the insulator. This design may miss by another amount.", "this_stack": {"electron_barrier_ev": 2.567, "hole_barrier_ev": 4.718, "r2scan_gap_at_one_k_point_ev": 1.193}, "mean_of_all_stacks": {"electron_barrier_ev": 3.05, "hole_barrier_ev": 4.231, "percent_with_a_gap": 60.0}, "partly_crystallised": false, "strongest_bragg_peak_of_the_cations": 0.173, "mean_atom_of_the_channel_faces": {"bonds_to_insulator_anions": 2.0, "bonds_to_insulator_cations": 0.062, "bonds_along_the_face": 0.0, "share_with_under_four_bonds": 0.0}, "largest_force_left_ev_angstrom": 0.047, "quench_ps": 14.1, "structure_from_learned_potential": {"lattice_angstrom": [[10.88, 0.0, 0.0], [0.0, 10.88, 0.0], [0.0, 0.0, 32.346]], "sites_fractional": [["Si", 0.0287, 0.0068, 0.4213], ["Si", 0.2292, 0.2242, 0.4282], ["Si", 0.9508, 0.4585, 0.4218], ["Si", 0.2598, 0.7532, 0.42], ["Si", 0.5403, 0.0508, 0.4185], ["Si", 0.7529, 0.2476, 0.4132], ["Si", 0.5182, 0.5127, 0.4232], ["Si", 0.721, 0.7254, 0.4213], ["Si", 0.1207, 0.3696, 0.3846], ["Si", 0.3771, 0.1372, 0.3805], ["Si", 0.1364, 0.8772, 0.377], ["Si", 0.3782, 0.6191, 0.3798], ["Si", 0.6238, 0.3789, 0.3768], ["Si", 0.8826, 0.1134, 0.3784], ["Si", 0.6232, 0.8781, 0.3804], ["Si", 0.8675, 0.6198, 0.3801], ["Si", 0.0021, 0.2483, 0.3376], ["Si", 0.2582, 0.0054, 0.3364], ["Si", 0.0006, 0.7475, 0.3386], ["Si", 0.2449, 0.4966, 0.3392], ["Si", 0.4989, 0.2544, 0.3359], ["Si", 0.7503, 0.9966, 0.3366], ["Si", 0.497, 0.7526, 0.3374], ["Si", 0.7499, 0.5005, 0.335], ["Si", 0.125, 0.125, 0.2943], ["Si", 0.375, 0.375, 0.2943], ["Si", 0.125, 0.625, 0.2943], ["Si", 0.375, 0.875, 0.2943], ["Si", 0.625, 0.125, 0.2943], ["Si", 0.875, 0.375, 0.2943], ["Si", 0.625, 0.625, 0.2943], ["Si", 0.875, 0.875, 0.2943], ["Si", 0.0, 0.0, 0.2523], ["Si", 0.25, 0.25, 0.2523], ["Si", 0.0, 0.5, 0.2523], ["Si", 0.25, 0.75, 0.2523], ["Si", 0.5, 0.0, 0.2523], ["Si", 0.75, 0.25, 0.2523], ["Si", 0.5, 0.5, 0.2523], ["Si", 0.75, 0.75, 0.2523], ["Si", 0.125, 0.375, 0.2102], ["Si", 0.375, 0.125, 0.2102], ["Si", 0.125, 0.875, 0.2102], ["Si", 0.375, 0.625, 0.2102], ["Si", 0.625, 0.375, 0.2102], ["Si", 0.875, 0.125, 0.2102], ["Si", 0.625, 0.875, 0.2102], ["Si", 0.875, 0.625, 0.2102], ["Si", 0.0, 0.25, 0.1682], ["Si", 0.25, 0.0, 0.1682], ["Si", 0.0, 0.75, 0.1682], ["Si", 0.25, 0.5, 0.1682], ["Si", 0.5, 0.25, 0.1682], ["Si", 0.75, 0.0, 0.1682], ["Si", 0.5, 0.75, 0.1682], ["Si", 0.75, 0.5, 0.1682], ["Si", 0.125, 0.125, 0.1261], ["Si", 0.375, 0.375, 0.1261], ["Si", 0.125, 0.625, 0.1261], ["Si", 0.375, 0.875, 0.1261], ["Si", 0.625, 0.125, 0.1261], ["Si", 0.875, 0.375, 0.1261], ["Si", 0.625, 0.625, 0.1261], ["Si", 0.875, 0.875, 0.1261], ["Si", 0.9987, 0.9987, 0.0845], ["Si", 0.254, 0.2503, 0.0829], ["Si", 0.0011, 0.4961, 0.082], ["Si", 0.2527, 0.7495, 0.0844], ["Si", 0.5028, 0.9933, 0.0842], ["Si", 0.7555, 0.251, 0.0844], ["Si", 0.5016, 0.4962, 0.0829], ["Si", 0.7551, 0.7486, 0.0839], ["Si", 0.1297, 0.3724, 0.0386], ["Si", 0.3809, 0.1191, 0.0425], ["Si", 0.1265, 0.8749, 0.0436], ["Si", 0.3749, 0.6243, 0.0415], ["Si", 0.6335, 0.3724, 0.0413], ["Si", 0.8832, 0.1301, 0.0422], ["Si", 0.6336, 0.8736, 0.0414], ["Si", 0.8742, 0.6227, 0.04], ["Si", 0.0277, 0.225, 0.9963], ["Si", 0.2324, 0.0161, 0.0017], ["Si", 0.0212, 0.7342, 0.0019], ["Si", 0.2318, 0.5234, 0.9975], ["Si", 0.526, 0.2251, 0.0026], ["Si", 0.737, 0.0273, 0.0023], ["Si", 0.5241, 0.728, 0.0024], ["Si", 0.7299, 0.5193, 0.9966], ["O", 0.9114, 0.8434, 0.5343], ["Mg", 0.4493, 0.9865, 0.6307], ["Mg", 0.8864, 0.3766, 0.9163], ["O", 0.4519, 0.2969, 0.969], ["Mg", 0.825, 0.9326, 0.4865], ["Mg", 0.4087, 0.3962, 0.9256], ["Mg", 0.3951, 0.1191, 0.7211], ["O", 0.727, 0.1396, 0.7405], ["O", 0.9547, 0.2755, 0.8615], ["O", 0.0993, 0.4865, 0.5827], ["O", 0.9674, 0.2843, 0.9573], ["O", 0.1256, 0.6351, 0.9825], ["P", 0.5849, 0.9118, 0.5481], ["O", 0.4858, 0.1257, 0.6665], ["O", 0.8458, 0.1373, 0.5607], ["O", 0.2167, 0.5283, 0.5009], ["Mg", 0.6836, 0.0927, 0.6856], ["O", 0.9772, 0.6684, 0.8336], ["P", 0.4864, 0.3787, 0.7364], ["O", 0.302, 0.7583, 0.9112], ["O", 0.6112, 0.3671, 0.8267], ["P", 0.052, 0.5695, 0.8526], ["Mg", 0.9545, 0.1072, 0.6094], ["P", 0.3794, 0.9275, 0.4859], ["O", 0.6536, 0.923, 0.7113], ["O", 0.6167, 0.6373, 0.7935], ["Mg", 0.2221, 0.1528, 0.5288], ["Mg", 0.1777, 0.6194, 0.9208], ["Mg", 0.6927, 0.5773, 0.7433], ["P", 0.9431, 0.4766, 0.6995], ["O", 0.9656, 0.7033, 0.5934], ["O", 0.0025, 0.5205, 0.4688], ["O", 0.7196, 0.3186, 0.8899], ["O", 0.2307, 0.3122, 0.5582], ["O", 0.3836, 0.9374, 0.7301], ["O", 0.2894, 0.8972, 0.6335], ["Mg", 0.777, 0.3028, 0.7413], ["O", 0.6179, 0.6213, 0.4341], ["O", 0.8476, 0.3543, 0.4353], ["O", 0.5206, 0.8313, 0.6551], ["O", 0.0799, 0.4897, 0.7047], ["O", 0.2366, 0.1514, 0.752], ["Mg", 0.5163, 0.6373, 0.5772], ["P", 0.9796, 0.3266, 0.8193], ["O", 0.725, 0.6847, 0.8609], ["O", 0.2596, 0.9871, 0.4973], ["O", 0.6483, 0.5478, 0.6175], ["O", 0.858, 0.3255, 0.7959], ["O", 0.5701, 0.473, 0.5517], ["P", 0.6338, 0.7295, 0.8277], ["O", 0.3532, 0.8147, 0.4577], ["O", 0.6689, 0.9612, 0.5162], ["O", 0.1222, 0.1199, 0.4326], ["P", 0.3359, 0.8969, 0.7715], ["P", 0.6425, 0.432, 0.5894], ["Mg", 0.6782, 0.0025, 0.7728], ["O", 0.2786, 0.496, 0.9502], ["O", 0.589, 0.6984, 0.714], ["O", 0.8167, 0.9777, 0.9616], ["O", 0.4543, 0.4526, 0.4619], ["O", 0.1751, 0.8561, 0.8453], ["O", 0.973, 0.8062, 0.9594], ["O", 0.4716, 0.7998, 0.9605], ["P", 0.5954, 0.3717, 0.874], ["Mg", 0.2505, 0.4784, 0.6855], ["Mg", 0.0838, 0.9212, 0.516], ["O", 0.2718, 0.2502, 0.4757], ["P", 0.3734, 0.8631, 0.9321], ["O", 0.9013, 0.5091, 0.6542], ["O", 0.6975, 0.8513, 0.8113], ["O", 0.6162, 0.0985, 0.825], ["O", 0.4811, 0.2895, 0.8814], ["Mg", 0.8124, 0.6442, 0.6291], ["O", 0.0012, 0.9272, 0.462], ["O", 0.8596, 0.1157, 0.4841], ["O", 0.8851, 0.8901, 0.8942], ["O", 0.1327, 0.1177, 0.9854], ["O", 0.4121, 0.3692, 0.695], ["O", 0.4295, 0.4805, 0.7615], ["O", 0.0432, 0.4559, 0.8209], ["P", 0.9245, 0.1671, 0.5213], ["O", 0.468, 0.0139, 0.4635], ["O", 0.1475, 0.072, 0.8218], ["O", 0.6094, 0.6134, 0.9844], ["O", 0.7783, 0.3852, 0.5846], ["O", 0.7808, 0.7861, 0.4599], ["O", 0.783, 0.4937, 0.9508], ["O", 0.8487, 0.6066, 0.5365], ["Mg", 0.6886, 0.1593, 0.5908], ["O", 0.7957, 0.1556, 0.6402], ["Mg", 0.4762, 0.2297, 0.8187], ["O", 0.8637, 0.5447, 0.7311], ["O", 0.0657, 0.6802, 0.5222], ["O", 0.1872, 0.9101, 0.7702], ["Mg", 0.4233, 0.6493, 0.7401], ["O", 0.0482, 0.0965, 0.5309], ["O", 0.7503, 0.7662, 0.9436], ["O", 0.0402, 0.2818, 0.608], ["O", 0.1476, 0.6886, 0.4497], ["O", 0.2919, 0.248, 0.8215], ["O", 0.5636, 0.013, 0.5818], ["O", 0.0115, 0.5263, 0.8958], ["Mg", 0.1823, 0.6624, 0.5786], ["P", 0.2017, 0.9544, 0.601], ["P", 0.8515, 0.8574, 0.9375], ["O", 0.0736, 0.2585, 0.7906], ["O", 0.2485, 0.3693, 0.6323], ["P", 0.6286, 0.8058, 0.6854], ["O", 0.6094, 0.7877, 0.5667], ["O", 0.0829, 0.9968, 0.6211], ["O", 0.9541, 0.3028, 0.5185], ["O", 0.5789, 0.3147, 0.6082], ["P", 0.9301, 0.7126, 0.5481], ["O", 0.4769, 0.2501, 0.7565], ["O", 0.285, 0.9348, 0.9614], ["O", 0.4354, 0.9493, 0.9029], ["Mg", 0.3376, 0.3985, 0.5006], ["O", 0.6258, 0.4084, 0.7288], ["O", 0.5613, 0.4929, 0.8965], ["O", 0.1902, 0.5998, 0.8579], ["O", 0.7443, 0.7709, 0.662], ["P", 0.1112, 0.598, 0.484], ["O", 0.3539, 0.7602, 0.7821], ["O", 0.6465, 0.1495, 0.4336], ["Mg", 0.8701, 0.3261, 0.6398], ["Mg", 0.6869, 0.6175, 0.917], ["Mg", 0.9242, 0.443, 0.5517], ["Mg", 0.8711, 0.8101, 0.8406], ["P", 0.2004, 0.183, 0.7952], ["O", 0.4481, 0.8855, 0.5258], ["O", 0.2765, 0.0608, 0.5818], ["P", 0.1561, 0.3608, 0.5955], ["O", 0.6298, 0.1226, 0.9865], ["O", 0.9793, 0.9202, 0.8066], ["O", 0.3504, 0.6516, 0.5952], ["P", 0.1148, 0.9316, 0.8126], ["O", 0.3225, 0.6335, 0.6929], ["O", 0.1711, 0.8549, 0.5676], ["O", 0.389, 0.9753, 0.8064], ["Mg", 0.3612, 0.7347, 0.6485], ["Mg", 0.3161, 0.7401, 0.8459], ["Mg", 0.4289, 0.2851, 0.6424], ["O", 0.5112, 0.7696, 0.848], ["Mg", 0.5205, 0.9611, 0.8495], ["Mg", 0.7432, 0.2268, 0.8351], ["O", 0.904, 0.3375, 0.7005]]}, "structure_after_r2scan": {"lattice_angstrom": [[10.88, 0.0, 0.0], [0.0, 10.88, 0.0], [0.0, 0.0, 32.346]], "sites_fractional": [["Si", 0.0261, 0.0064, 0.4196], ["Si", 0.2255, 0.2233, 0.4266], ["Si", 0.9505, 0.4549, 0.4204], ["Si", 0.2581, 0.7522, 0.4186], ["Si", 0.5371, 0.0491, 0.4173], ["Si", 0.7513, 0.2456, 0.4127], ["Si", 0.5146, 0.5119, 0.4219], ["Si", 0.7161, 0.7242, 0.4208], ["Si", 0.1193, 0.3685, 0.3836], ["Si", 0.3756, 0.1375, 0.38], ["Si", 0.1349, 0.8769, 0.3764], ["Si", 0.3763, 0.6185, 0.3789], ["Si", 0.6226, 0.378, 0.3768], ["Si", 0.8803, 0.1126, 0.3778], ["Si", 0.6209, 0.877, 0.3799], ["Si", 0.8666, 0.62, 0.381], ["Si", 0.0002, 0.2467, 0.3369], ["Si", 0.2579, 0.0048, 0.336], ["Si", 0.9996, 0.7455, 0.3383], ["Si", 0.2437, 0.4962, 0.3384], ["Si", 0.499, 0.2542, 0.3355], ["Si", 0.7486, 0.9957, 0.3362], ["Si", 0.4958, 0.7524, 0.3368], ["Si", 0.7498, 0.4999, 0.3353], ["Si", 0.125, 0.125, 0.2943], ["Si", 0.375, 0.375, 0.2943], ["Si", 0.125, 0.625, 0.2943], ["Si", 0.375, 0.875, 0.2943], ["Si", 0.625, 0.125, 0.2943], ["Si", 0.875, 0.375, 0.2943], ["Si", 0.625, 0.625, 0.2943], ["Si", 0.875, 0.875, 0.2943], ["Si", 0.0, 0.0, 0.2523], ["Si", 0.25, 0.25, 0.2523], ["Si", 0.0, 0.5, 0.2523], ["Si", 0.25, 0.75, 0.2523], ["Si", 0.5, 0.0, 0.2523], ["Si", 0.75, 0.25, 0.2523], ["Si", 0.5, 0.5, 0.2523], ["Si", 0.75, 0.75, 0.2523], ["Si", 0.125, 0.375, 0.2102], ["Si", 0.375, 0.125, 0.2102], ["Si", 0.125, 0.875, 0.2102], ["Si", 0.375, 0.625, 0.2102], ["Si", 0.625, 0.375, 0.2102], ["Si", 0.875, 0.125, 0.2102], ["Si", 0.625, 0.875, 0.2102], ["Si", 0.875, 0.625, 0.2102], ["Si", 0.0, 0.25, 0.1682], ["Si", 0.25, 0.0, 0.1682], ["Si", 0.0, 0.75, 0.1682], ["Si", 0.25, 0.5, 0.1682], ["Si", 0.5, 0.25, 0.1682], ["Si", 0.75, 0.0, 0.1682], ["Si", 0.5, 0.75, 0.1682], ["Si", 0.75, 0.5, 0.1682], ["Si", 0.125, 0.125, 0.1261], ["Si", 0.375, 0.375, 0.1261], ["Si", 0.125, 0.625, 0.1261], ["Si", 0.375, 0.875, 0.1261], ["Si", 0.625, 0.125, 0.1261], ["Si", 0.875, 0.375, 0.1261], ["Si", 0.625, 0.625, 0.1261], ["Si", 0.875, 0.875, 0.1261], ["Si", 0.9969, 0.0005, 0.0849], ["Si", 0.2524, 0.2515, 0.0829], ["Si", 0.9998, 0.4975, 0.082], ["Si", 0.2511, 0.7506, 0.0846], ["Si", 0.5001, 0.9954, 0.0842], ["Si", 0.7535, 0.2533, 0.0845], ["Si", 0.5002, 0.4978, 0.0829], ["Si", 0.7529, 0.7501, 0.0839], ["Si", 0.1274, 0.3739, 0.0383], ["Si", 0.378, 0.1207, 0.0422], ["Si", 0.124, 0.8763, 0.0441], ["Si", 0.372, 0.6257, 0.0411], ["Si", 0.6306, 0.3743, 0.0411], ["Si", 0.8813, 0.1322, 0.0427], ["Si", 0.63, 0.875, 0.0414], ["Si", 0.8711, 0.6238, 0.0398], ["Si", 0.0243, 0.2268, 0.9964], ["Si", 0.2278, 0.0176, 0.0023], ["Si", 0.0181, 0.7369, 0.0025], ["Si", 0.228, 0.5263, 0.9973], ["Si", 0.524, 0.2266, 0.0025], ["Si", 0.7341, 0.0297, 0.0036], ["Si", 0.5196, 0.731, 0.0021], ["Si", 0.7257, 0.5217, 0.9965], ["O", 0.8986, 0.8441, 0.5317], ["Mg", 0.4354, 0.9897, 0.6298], ["Mg", 0.8819, 0.3804, 0.9166], ["O", 0.4531, 0.2963, 0.9675], ["Mg", 0.8149, 0.9377, 0.4841], ["Mg", 0.4051, 0.4, 0.926], ["Mg", 0.3798, 0.1306, 0.7194], ["O", 0.7124, 0.1491, 0.74], ["O", 0.9578, 0.2921, 0.8624], ["O", 0.0884, 0.4859, 0.5801], ["O", 0.9641, 0.2856, 0.9569], ["O", 0.1218, 0.6373, 0.9826], ["P", 0.5772, 0.9147, 0.5469], ["O", 0.4711, 0.1322, 0.6647], ["O", 0.8387, 0.1373, 0.5597], ["O", 0.2179, 0.5436, 0.5044], ["Mg", 0.6713, 0.1011, 0.6848], ["O", 0.9661, 0.6878, 0.8346], ["P", 0.474, 0.3871, 0.7342], ["O", 0.2937, 0.7632, 0.9104], ["O", 0.6016, 0.3761, 0.8251], ["P", 0.0388, 0.5851, 0.8522], ["Mg", 0.9457, 0.1062, 0.6088], ["P", 0.3733, 0.9272, 0.4842], ["O", 0.6375, 0.9309, 0.7101], ["O", 0.6133, 0.6443, 0.7943], ["Mg", 0.2117, 0.1517, 0.526], ["Mg", 0.1704, 0.623, 0.9204], ["Mg", 0.6771, 0.584, 0.7429], ["P", 0.929, 0.4763, 0.6987], ["O", 0.9305, 0.6935, 0.589], ["O", 0.0094, 0.51, 0.4681], ["O", 0.7132, 0.3248, 0.8874], ["O", 0.2206, 0.3102, 0.5568], ["O", 0.3646, 0.9492, 0.7282], ["O", 0.2797, 0.8941, 0.6304], ["Mg", 0.7674, 0.312, 0.7408], ["O", 0.6147, 0.6189, 0.4338], ["O", 0.8469, 0.3524, 0.4346], ["O", 0.508, 0.8351, 0.654], ["O", 0.0652, 0.4936, 0.7039], ["O", 0.2236, 0.1666, 0.7507], ["Mg", 0.5142, 0.6375, 0.5712], ["P", 0.9705, 0.3409, 0.8196], ["O", 0.711, 0.7021, 0.8624], ["O", 0.2521, 0.9849, 0.4951], ["O", 0.6369, 0.5498, 0.6145], ["O", 0.8485, 0.3269, 0.7966], ["O", 0.5665, 0.4713, 0.5481], ["P", 0.6234, 0.7406, 0.8274], ["O", 0.3503, 0.8115, 0.4569], ["O", 0.6605, 0.9687, 0.5157], ["O", 0.1192, 0.1187, 0.4321], ["P", 0.3192, 0.9083, 0.77], ["P", 0.6352, 0.4332, 0.5868], ["Mg", 0.6619, 0.0105, 0.7716], ["O", 0.2731, 0.4989, 0.9496], ["O", 0.5709, 0.7071, 0.7147], ["O", 0.8157, 0.9808, 0.9633], ["O", 0.4478, 0.4537, 0.4606], ["O", 0.1655, 0.8735, 0.8451], ["O", 0.972, 0.8093, 0.9596], ["O", 0.4664, 0.7986, 0.9592], ["P", 0.5888, 0.3798, 0.8727], ["Mg", 0.2337, 0.4814, 0.6832], ["Mg", 0.0733, 0.9168, 0.5138], ["O", 0.2648, 0.2523, 0.4745], ["P", 0.3669, 0.8652, 0.9322], ["O", 0.8856, 0.5114, 0.654], ["O", 0.6873, 0.8618, 0.8103], ["O", 0.6005, 0.1064, 0.8233], ["O", 0.4743, 0.2979, 0.8801], ["Mg", 0.796, 0.647, 0.629], ["O", 0.9921, 0.9279, 0.4601], ["O", 0.8508, 0.1193, 0.4828], ["O", 0.8807, 0.8986, 0.8956], ["O", 0.1286, 0.1184, 0.9853], ["O", 0.3991, 0.3747, 0.6931], ["O", 0.4187, 0.4911, 0.7588], ["O", 0.0195, 0.4763, 0.8189], ["P", 0.9173, 0.1668, 0.5203], ["O", 0.4623, 0.0137, 0.4622], ["O", 0.1359, 0.0897, 0.8208], ["O", 0.6056, 0.6165, 0.984], ["O", 0.7716, 0.3892, 0.5827], ["O", 0.7679, 0.7894, 0.46], ["O", 0.777, 0.4959, 0.9504], ["O", 0.8367, 0.6053, 0.5263], ["Mg", 0.6802, 0.1581, 0.5888], ["O", 0.7844, 0.158, 0.6388], ["Mg", 0.4652, 0.2424, 0.8174], ["O", 0.8466, 0.5376, 0.7311], ["O", 0.0536, 0.6824, 0.5193], ["O", 0.171, 0.9253, 0.7699], ["Mg", 0.4005, 0.6587, 0.7368], ["O", 0.0393, 0.0932, 0.5289], ["O", 0.7496, 0.7694, 0.9448], ["O", 0.0317, 0.2812, 0.6074], ["O", 0.1449, 0.6844, 0.4475], ["O", 0.2836, 0.2624, 0.8201], ["O", 0.5532, 0.0135, 0.5812], ["O", 0.0019, 0.5391, 0.8954], ["Mg", 0.1881, 0.6513, 0.5686], ["P", 0.1909, 0.949, 0.5979], ["P", 0.8499, 0.8618, 0.9388], ["O", 0.0674, 0.2798, 0.79], ["O", 0.2376, 0.3726, 0.6303], ["P", 0.6134, 0.8114, 0.6853], ["O", 0.6057, 0.7904, 0.5649], ["O", 0.0716, 0.9903, 0.6179], ["O", 0.9493, 0.3018, 0.5183], ["O", 0.5708, 0.3169, 0.6058], ["P", 0.9094, 0.7108, 0.5432], ["O", 0.464, 0.2597, 0.755], ["O", 0.28, 0.9356, 0.962], ["O", 0.4275, 0.9529, 0.903], ["Mg", 0.3296, 0.4011, 0.4988], ["O", 0.6132, 0.4152, 0.7262], ["O", 0.5567, 0.5002, 0.8957], ["O", 0.1783, 0.6108, 0.8561], ["O", 0.7304, 0.7723, 0.6634], ["P", 0.1085, 0.5992, 0.4831], ["O", 0.3349, 0.7707, 0.7796], ["O", 0.6434, 0.1478, 0.4327], ["Mg", 0.8612, 0.3283, 0.6377], ["Mg", 0.6807, 0.6242, 0.9179], ["Mg", 0.9121, 0.4477, 0.5471], ["Mg", 0.8582, 0.8265, 0.8417], ["P", 0.19, 0.1994, 0.7941], ["O", 0.4413, 0.8867, 0.5247], ["O", 0.2637, 0.0567, 0.5787], ["P", 0.1452, 0.3605, 0.5936], ["O", 0.6283, 0.1241, 0.9866], ["O", 0.9664, 0.9387, 0.8081], ["O", 0.35, 0.6487, 0.5901], ["P", 0.1024, 0.9487, 0.8129], ["O", 0.3075, 0.636, 0.6884], ["O", 0.1616, 0.8478, 0.565], ["O", 0.3762, 0.9849, 0.8045], ["Mg", 0.3532, 0.7317, 0.6434], ["Mg", 0.3022, 0.7519, 0.8449], ["Mg", 0.4187, 0.2921, 0.6401], ["O", 0.4971, 0.7807, 0.8449], ["Mg", 0.505, 0.9714, 0.8489], ["Mg", 0.7288, 0.2311, 0.8329], ["O", 0.8944, 0.3362, 0.6987]]}, "definitions": "The barrier for holes is the channel's valence edge less the insulator's, and that for electrons is the insulator's conduction edge less the channel's. By our own rule, the glass's valence edge passes over one filled level for every 20 anions, which in oxides usually puts it 0.2 to 0.7 eV under the highest, and with nitrogen can put it further. Its conduction edge passes over up to as many empty levels that are spread over fewer than ten atoms.", "run_times": ["r²SCAN and HSE06 on the channel's crystal in our DFT code (8 atoms): 26 s on 16 vCPUs (Intel Xeon).", "melt, quench and vibrations of the glass with PET-MAD, 6 runs (117 atoms): 2,552 to 2,746 s each on 4 vCPUs (AMD EPYC).", "r²SCAN relaxation of the glass in our DFT code, 6 runs (117 atoms): 123 to 1,277 s each on 16 vCPUs (AMD EPYC, Intel Xeon).", "levels of the glass in our DFT code, once with HSE06 and twice with dielectric-dependent PBE0, 6 runs (117 atoms): 252 to 378 s each on 16 vCPUs (AMD EPYC, Intel Xeon).", "melt and quench of the insulator on the channel with PET-MAD, 10 runs (234 atoms): 1,162 to 1,395 s each on 16 vCPUs (AMD EPYC, Intel Xeon).", "r²SCAN relaxation of the stack in our DFT code, 10 runs (234 atoms): 150 to 381 s each on 16 vCPUs (Intel Xeon)."]}